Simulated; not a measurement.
{"material": "amorphous Al₅₈B₂₅La₁₇ oxynitride with 38% N", "family": "silicate glasses and oxynitrides", "design": {"base": "Al", "second": "B", "second_percent": 25, "third": "La", "third_percent": 17, "fourth": null, "fourth_percent": 0, "nitrogen": 38}, "nominal_atomic_percent": {"Al": 25.66, "B": 11.06, "La": 7.52, "N": 21.19, "O": 34.57}, "method": "The learned potential PET-MAD-S 1.6 cooled 6 melts of about 101 atoms (starting temperature 3600 to 4100 K) at 98 to 110 K/ps, with its pressure corrected to DFT's, to 45% of their starting temperature, and then to 300 K in a few ps. r²SCAN+rVV10 then relaxed each glass's atoms and volume at 0 K. Springs kept the hot anions from pairing. So fast a quench leaves more disorder than a real glass has, and the composition may really crystallise or unmix. VASP then calculated the cells in r²SCAN+rVV10 at one k-point, without spin. A cell counts as relaxed if no force is over 0.15 eV/Å. A learned potential proposes how the ions follow a strain or a field, and directions in which it slides are pinned. That can leave one cell's modulus a fifth too high. The moduli are Voigt's averages, an upper bound. Neighbours are counted within 1.32 times the cation's usual distance to its three nearest anions, and their means are over the cations. The mean bond length averages each kind of bond's median. The formation energy is from the elements' crystals and molecules, whose runs had their own cutoff and k-meshes, with no correction. ε∞ and the Born charges are plain r²SCAN's. The spectrum is VASP's r²SCAN+U, with a U of 3 eV on La's 4f shell, in Dudarev's form. It is of independent electrons on a 2×2×2 mesh, with the empty bands raised by HSE06's shift from r²SCAN+U's levels. Tauc's line is fitted where α is 30,000 to 200,000 per cm, and no gap is given where it ends well below the cells' lowest transitions. The index is at 633 nm, from ε∞ in a finite field, with that spectrum's dispersion.", "check_against_measurements": {"summary": "Against measurements on dense films and bulk glasses of oxides and oxynitrides, this method's mean error, and its root-mean-square error in a change, were: density 1% low and 5% (45 cases); Young's modulus 18% low and 21% (29 cases); index 1% high and 3% (34 cases); dielectric constant κ 3% low and 37% (76 cases); Tauc gap 13% low and 23% (31 cases, and 1 with no value). Over amorphous materials of all sorts, they were 1% high and 2% for 50 bond lengths, and 1% high and 13% for 53 coordination numbers. No formation energy or thermal conductivity was compared. Those cases had no U on La, so the Tauc gap and the index with it haven't been compared with measurements.", "properties": {"density": {"bar": "met", "least_change_taken_as_resolved": "12%"}, "Young's modulus": {"bar": "missed, with an error in a change of 21% (23% among films), against a bar of 11% and 64% for predicting no change", "least_change_taken_as_resolved": "26%"}, "refractive index": {"bar": "missed, with an error in a change of 4.1% among films, against a bar of 3.5% and 19% for predicting no change", "least_change_taken_as_resolved": "7%"}, "dielectric constant κ": {"bar": "missed, with an error in a change of 37% (45% among films), against a bar of 15% and 90% for predicting no change", "least_change_taken_as_resolved": "57%"}, "Tauc gap": {"bar": "missed, with an error in a change of 23%, against a bar of 9% and 39% for predicting no change", "least_change_taken_as_resolved": "26%"}, "mean bond length": {"bar": "missed, with an error in a change of 2.7% among films, against a bar of 2% and 22% for predicting no change", "least_change_taken_as_resolved": "4%"}, "mean coordination number": {"bar": "missed, with an error in a change of 13% (15% among films), against a bar of 10% and 69% for predicting no change", "least_change_taken_as_resolved": "17%"}}}, "caution": "Some of these results are doubtful; see the notes after them.", "density_g_per_cm3": {"mean": 3.736, "standard_error": 0.04, "cells": 6}, "youngs_modulus_gpa": {"mean": 120.391, "standard_error": 5.146, "cells": 6}, "refractive_index": {"mean": 1.903, "standard_error": 0.005, "cells": 4}, "static_dielectric_constant": {"mean": 11.388, "standard_error": 0.341, "cells": 4}, "tauc_gap_ev": {"mean": 4.327, "standard_error": 0.164, "cells": 4}, "mean_coordination": {"mean": 4.342, "standard_error": 0.035, "cells": 6}, "mean_bond_length_angstrom": {"mean": 1.957, "standard_error": 0.005, "cells": 6}, "formation_energy_ev_per_atom": {"mean": -2.425, "standard_error": 0.006, "cells": 6}, "reuss_lower_bound_on_youngs_modulus_gpa": 111.191, "neighbours": {"Al": {"N": {"number": 1.731, "median_distance_angstrom": 1.869}, "O": {"number": 2.41, "median_distance_angstrom": 1.787}}, "B": {"N": {"number": 1.851, "median_distance_angstrom": 1.453}, "O": {"number": 1.134, "median_distance_angstrom": 1.402}}, "La": {"N": {"number": 2.196, "median_distance_angstrom": 2.617}, "O": {"number": 4.804, "median_distance_angstrom": 2.525}}, "N": {"Al": {"number": 2.093, "median_distance_angstrom": 1.869}, "B": {"number": 0.961, "median_distance_angstrom": 1.453}, "La": {"number": 0.783, "median_distance_angstrom": 2.617}}, "O": {"Al": {"number": 1.79, "median_distance_angstrom": 1.787}, "B": {"number": 0.362, "median_distance_angstrom": 1.402}, "La": {"number": 1.052, "median_distance_angstrom": 2.525}}}, "spectrum": {"note": "Near and below the gap it includes the defect states that so fast a quench leaves.", "photon_energy_ev": [3.3, 3.8, 4.3, 4.8, 5.3, 5.8, 6.3, 6.8, 7.3], "epsilon_2": [0.0, 0.001, 0.024, 0.178, 0.407, 0.841, 1.401, 2.0, 2.538]}, "notes_on_the_results": {"known_limit": "Over the 6 cells of amorphous Al₅₈B₂₅La₁₇ oxynitride with 38% N, 5 of the 67 B atoms have only two neighbours. The learned potential's fast quench often leaves such atoms, so boron's coordination here, and the properties that depend on it, needn't be a real glass's.", "remarks": ["HSE06's highest filled and lowest empty levels at Γ, which may be a defect's, lie 4.26, 4.16, 3.94, 3.91 eV apart in the cells. It puts the six levels on each side of the gap 0.92 eV further apart, on average, than r²SCAN+U does.", "Tauc's line is fitted to the cells' mean r²SCAN+U spectrum of independent electrons, raised by that much, where α is 30,000 to 200,000 cm⁻¹. α first reaches 10,000 cm⁻¹ at 4.65 eV and 100,000 cm⁻¹ at 5.75 eV.", "The cells' own indices are 1.911, 1.909, 1.891, 1.902, and those cells' mean density is 3.773 g/cm³."]}, "run_times": ["melt and quench on the learned potential PET-MAD-S 1.6 (with VASP's single points, to correct its pressure), 6 runs (97 to 104 atoms): 5,759 to 8,906 s each on 4 vCPUs (AMD EPYC).", "r²SCAN+rVV10 relaxation in VASP, 6 runs (97 to 104 atoms): 356 to 860 s each on 16 vCPUs (AMD EPYC, Intel Xeon).", "r²SCAN response to a field in VASP, 4 runs (97 to 104 atoms): 1,178 to 1,976 s each on 16 vCPUs (AMD EPYC).", "r²SCAN+rVV10 force constants in VASP, 4 runs (97 to 104 atoms): 470 to 819 s each on 16 vCPUs (AMD EPYC, Intel Xeon).", "r²SCAN+rVV10 elastic constants in VASP, 6 runs (97 to 104 atoms): 793 to 1,270 s each on 16 vCPUs (AMD EPYC, Intel Xeon).", "HSE06 levels in VASP, 4 runs (97 to 104 atoms): 128 to 216 s each on 16 vCPUs (AMD EPYC, Intel Xeon).", "r²SCAN+U levels in VASP, 4 runs (97 to 104 atoms): 176 to 195 s each on 4 vCPUs (AMD EPYC).", "r²SCAN+U optical spectrum in VASP, 4 runs (97 to 104 atoms): 669 to 1,531 s each on 16 vCPUs (AMD EPYC)."]}